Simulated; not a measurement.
{"formula": "Rb2NaBAs2", "space_group": "C2/m", "property": "relaxed structure and formation energy", "method": {"name": "r²SCAN+rVV10", "program": "dft"}, "notes": ["A learned potential took the relaxation's first steps, and DFT finished it. No distortion of lower symmetry was looked for, except any that an order of spins or orbitals brings, so the crystal may be unstable against one.", "The hull is built from a list of measured and predicted phases of these elements, in the same method. Most of those were relaxed by a learned potential and then loosely by DFT, which in a few left the potential's cell as it was.", "A label such as Rb1 counts that element's sites, in the structure's order.", "Our list of phases has no other structure of this formula, so none was compared.", "The gap in r²SCAN+rVV10 is typically 20 to 30% too narrow, by our tests."], "values": {"formation_energy_eV_per_atom": -0.478, "energy_above_hull_meV_per_atom": 18, "cohesive_energy_eV_per_atom": 3.01, "band_gap_eV": 1.83, "gap_is_direct": false, "least_direct_gap_eV": 1.92, "density_g_per_cm3": 3.19, "volume_Å3_per_atom": 30.76, "magnetic_order": "none", "dimensions_of_bonding": 3, "is_polar": false, "nearest_neighbours_Å": {"B–As": 1.87, "Na–As": 2.96, "Rb–B": 3.28}, "neighbours": {"Rb1": "2 B at 3.28 Å, 6 As at 3.53 to 3.86 Å and 1 Rb at 3.93 Å", "Rb2": "2 B at 3.39 Å, 7 As at 3.54 to 3.93 Å and 4 Na (2 at 3.64, 1 at 3.86 and 1 at 3.93 Å)", "Na": "4 As (1 at 2.96, 2 at 2.97 and 1 at 3.02 Å), 4 Rb (2 at 3.64, 1 at 3.86 and 1 at 3.93 Å) and 2 Na at 3.91 Å", "B1 and B2": "2 As at 1.87 Å (180° apart) and 4 Rb at 3.28 to 3.39 Å", "As1": "1 B at 1.87 Å, 1 Na at 2.96 Å and 7 Rb at 3.54 to 3.86 Å", "As2": "1 B at 1.87 Å, 3 Na (2 at 2.97 and 1 at 3.02 Å) and 6 Rb at 3.53 to 3.93 Å"}, "lowest_mixture_of_other_formulas": [{"formula": "Rb3BAs2", "space_group": "C2/c", "share_of_atoms": 0.429, "formation_energy_eV_per_atom": -0.5, "structure_is_from": "the Materials Project"}, {"formula": "RbAs", "space_group": "P2_12_12_1", "share_of_atoms": 0.238, "formation_energy_eV_per_atom": -0.577, "structure_is_from": "the Materials Project"}, {"formula": "Na3As", "space_group": "P6_3/mmc", "share_of_atoms": 0.222, "formation_energy_eV_per_atom": -0.544, "structure_is_from": "the Materials Project"}, {"formula": "B6As", "space_group": "R-3m", "share_of_atoms": 0.111, "formation_energy_eV_per_atom": -0.211, "structure_is_from": "the Materials Project"}], "energy_above_that_mixture_meV_per_atom": 18}, "structure": {"cell": {"a": 12.77, "b": 5.239, "c": 12.745, "beta": 120.02}, "sites": [["Rb", "4i", 0.3222, 0, 0.4061], ["Rb", "4i", 0.4904, 0, 0.8268], ["Na", "4i", 0.2067, 0, 0.8706], ["B", "2a", 0, 0, 0], ["B", "2c", 0, 0, 0.5], ["As", "4i", 0.0215, 0, 0.3653], ["As", "4i", 0.169, 0, 0.0863]], "relaxed_in": "r²SCAN+rVV10", "before_relaxation": {"source": "a calculated one from the Alexandria database", "space_group": "C2/m", "cell": {"a": 13.143, "b": 5.304, "c": 12.93, "beta": 120.28}, "sites": [["Rb", "4i", 0.3229, 0, 0.4061], ["Rb", "4i", 0.4893, 0, 0.8268], ["Na", "4i", 0.207, 0, 0.8703], ["B", "2a", 0, 0, 0], ["B", "2c", 0, 0, 0.5], ["As", "4i", 0.0217, 0, 0.3661], ["As", "4i", 0.1666, 0, 0.0845]]}}, "notes_on_the_results": {"notes": ["Through its 4 As, Na shares edges with 2 Na, and corners with 2 Na (Na–As–Na 124°). That count leaves out Rb and B.", "The formation energy is relative to bcc Rb, bcc Na, α-rhombohedral B and grey As.", "No moments survive from a start with parallel spins.", "The band gap is indirect, from the zone-boundary point k = (1, 0, 0) to Γ. The least direct gap lies at Γ. Here k is in the reciprocal axes of the conventional cell."], "on_the_method": {"known_error": "On compounds with a large volume per atom in our tests, it missed measured formation enthalpies by 0.06 eV per atom and volumes by 1.7% on average. Its competing phases and elements may have used any of our builds. Put on one zero, their energies agreed within 0.13 meV per atom in nine of ten, but about one magnetic run in fifty ended in another state."}}, "run_times": {"relaxation_and_ground_state": ["The learned potential PET-MAD, first guess at the structure, which DFT may not use (12 atoms): 12 s on 4 vCPUs (AMD EPYC).", "r²SCAN+rVV10 single point (12 atoms, 30 k-points, spin-polarised): 20 s on 4 vCPUs (Intel Xeon).", "r²SCAN+rVV10 single point (12 atoms, 120 k-points): 8 s on 16 vCPUs (Intel Xeon).", "r²SCAN+rVV10 relaxation (12 atoms, 30 k-points, 5 steps): 12 s on 16 vCPUs (Intel Xeon).", "r²SCAN+rVV10 single point with band energies (12 atoms, 30 k-points, bands at 51 k-points): 6 s on 16 vCPUs (AMD EPYC).", "r²SCAN+rVV10 single point with band energies (12 atoms, 30 k-points, bands at 10 k-points): 15 s on 4 vCPUs (Intel Xeon).", "Together these used 10 vCPU-minutes."]}}